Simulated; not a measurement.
{"material": "amorphous Nb₀.₈Si₀.₂O₂.₄ on Si", "family": "amorphous insulators on silicon, germanium and other cubic channels", "design": {"channel": "Si", "host": "Nb", "guest": "Si", "share": 0.2, "nitrogen": 0}, "what": "one periodic stack of amorphous Nb₀.₈Si₀.₂O₂.₄ and Si(001), with two interfaces", "formula": "Nb28O100Si95", "method": "A stack is periodic, with two abrupt interfaces on Si(001), and has no native oxide, interlayer, hydrogen or fixed charge. The insulator has just enough extra anions to take the electrons of the faces' cut bonds. The insulator was melted and quenched between the faces by the learned potential PET-MAD, with every mass set to 25 u, under restraints that keep the channel whole, its back bonds free of anions, the anions apart and the film unpolarised. Then r²SCAN relaxed it for up to about eight steps at one k-point, with the channel's inner planes held, and lined up the two sides by the potentials at their atoms. The insulator's edges are medians over 6 cells of the glass alone, which PET-MAD quenched and r²SCAN relaxed. They are from PBE0 with 1/ε∞ of exact exchange, in one snapshot of PET-MAD's zero-point and 300 K vibrations. The channel's edges are HSE06's at r²SCAN's lattice, with the valence edge raised as spin–orbit coupling raises r²SCAN's. The code is our DFT code, but for the channel's lattice and spin–orbit shift and the glass's ε∞, which are VASP's.", "check_against_measurements": {"summary": "This method failed its check, against internal photoemission from one group on 12 channels and photoemission from seven groups on silicon. Between channels, a change in the insulator's conduction edge over the channel's valence edge was 0.68 eV off (root mean square), where 0.5 was allowed and predicting no change gives 0.70. A change of insulator was 0.69 eV off for electrons, against 0.64, and 0.87 for holes, against 0.92. Without silica, both were about twice as far off as predicting no change. Against internal photoemission, the conduction edges of insulators other than silica lay 0.5 eV too low on silicon, on average, and 0.5 eV too high on germanium. Barriers for holes were 0.7 eV too high on average, and Al₂O₃'s and HfO₂'s on silicon 0.9 to 2.3 eV too high. Nine of the alloy channels weren't compared, SiGe among them. The channel's gap, which the barrier for electrons subtracts, is unchecked, as are the density, the permittivity and the bonds.", "properties": {}}, "caveats": ["The potential feels no long-range field, and it sets where the ions near the interface end up, and so the interface's dipole. Melting eight pairs again in r²SCAN moved their mean barriers by up to 0.7 eV, and the standard errors leave that out.", "A stack has a gap if r²SCAN gives it over 0.3 eV at its one k-point. The others are averaged in, and the mean is unsound if they are the majority.", "By our own rule, a cell is partly crystallised if its cations' strongest Bragg peak is over half a perfect crystal's. Glassy ones have 0.15 to 0.4 of it, and some lie between.", "The hybrid's gaps of these glasses can miss those of real films by about 2 eV either way. Silica's is 9.9 eV against a measured 8.9 (Afanas'ev and Stesmans, 2000)."], "this_stack": {"electron_barrier_ev": null, "hole_barrier_ev": null, "r2scan_gap_at_one_k_point_ev": 0.051}, "mean_of_all_stacks": {"electron_barrier_ev": null, "hole_barrier_ev": null, "percent_with_a_gap": 10.0}, "partly_crystallised": false, "strongest_bragg_peak_of_the_cations": 0.25, "mean_atom_of_the_channel_faces": {"bonds_to_insulator_anions": 2.062, "bonds_to_insulator_cations": 0.0, "bonds_along_the_face": 0.0, "share_with_under_four_bonds": 0.0}, "largest_force_left_ev_angstrom": 0.16, "quench_ps": 13.8, "structure_from_learned_potential": {"lattice_angstrom": [[10.88, 0.0, 0.0], [0.0, 10.88, 0.0], [0.0, 0.0, 35.046]], "sites_fractional": [["Si", 0.0505, 0.0361, 0.3934], ["Si", 0.2464, 0.246, 0.3814], ["Si", 0.0078, 0.5303, 0.3893], ["Si", 0.2185, 0.7313, 0.3882], ["Si", 0.5141, 0.0136, 0.3892], ["Si", 0.7271, 0.2177, 0.3938], ["Si", 0.4504, 0.4493, 0.3912], ["Si", 0.7567, 0.7588, 0.3857], ["Si", 0.1122, 0.3784, 0.3502], ["Si", 0.3779, 0.1198, 0.3472], ["Si", 0.1254, 0.8811, 0.3498], ["Si", 0.3655, 0.6145, 0.3527], ["Si", 0.6206, 0.3676, 0.3545], ["Si", 0.8811, 0.1215, 0.3549], ["Si", 0.6152, 0.8695, 0.3493], ["Si", 0.8758, 0.6313, 0.3464], ["Si", 0.9928, 0.248, 0.3118], ["Si", 0.251, 0.9975, 0.3096], ["Si", 0.0023, 0.756, 0.3096], ["Si", 0.2441, 0.4974, 0.3109], ["Si", 0.5029, 0.2501, 0.3106], ["Si", 0.7516, 0.9975, 0.313], ["Si", 0.4921, 0.7418, 0.3119], ["Si", 0.7449, 0.4966, 0.3127], ["Si", 0.125, 0.125, 0.2716], ["Si", 0.375, 0.375, 0.2716], ["Si", 0.125, 0.625, 0.2716], ["Si", 0.375, 0.875, 0.2716], ["Si", 0.625, 0.125, 0.2716], ["Si", 0.875, 0.375, 0.2716], ["Si", 0.625, 0.625, 0.2716], ["Si", 0.875, 0.875, 0.2716], ["Si", 0.0, 0.0, 0.2328], ["Si", 0.25, 0.25, 0.2328], ["Si", 0.0, 0.5, 0.2328], ["Si", 0.25, 0.75, 0.2328], ["Si", 0.5, 0.0, 0.2328], ["Si", 0.75, 0.25, 0.2328], ["Si", 0.5, 0.5, 0.2328], ["Si", 0.75, 0.75, 0.2328], ["Si", 0.125, 0.375, 0.194], ["Si", 0.375, 0.125, 0.194], ["Si", 0.125, 0.875, 0.194], ["Si", 0.375, 0.625, 0.194], ["Si", 0.625, 0.375, 0.194], ["Si", 0.875, 0.125, 0.194], ["Si", 0.625, 0.875, 0.194], ["Si", 0.875, 0.625, 0.194], ["Si", 0.0, 0.25, 0.1552], ["Si", 0.25, 0.0, 0.1552], ["Si", 0.0, 0.75, 0.1552], ["Si", 0.25, 0.5, 0.1552], ["Si", 0.5, 0.25, 0.1552], ["Si", 0.75, 0.0, 0.1552], ["Si", 0.5, 0.75, 0.1552], ["Si", 0.75, 0.5, 0.1552], ["Si", 0.125, 0.125, 0.1164], ["Si", 0.375, 0.375, 0.1164], ["Si", 0.125, 0.625, 0.1164], ["Si", 0.375, 0.875, 0.1164], ["Si", 0.625, 0.125, 0.1164], ["Si", 0.875, 0.375, 0.1164], ["Si", 0.625, 0.625, 0.1164], ["Si", 0.875, 0.875, 0.1164], ["Si", 0.0024, 0.0028, 0.0789], ["Si", 0.2468, 0.2506, 0.0759], ["Si", 0.9983, 0.5058, 0.0773], ["Si", 0.2471, 0.7521, 0.0783], ["Si", 0.4973, 0.0059, 0.0766], ["Si", 0.7447, 0.253, 0.0776], ["Si", 0.5043, 0.4974, 0.0779], ["Si", 0.7446, 0.7523, 0.0769], ["Si", 0.1245, 0.3849, 0.0378], ["Si", 0.3723, 0.1273, 0.0353], ["Si", 0.1348, 0.89, 0.0409], ["Si", 0.3791, 0.6263, 0.0424], ["Si", 0.6256, 0.377, 0.036], ["Si", 0.8782, 0.1324, 0.0419], ["Si", 0.62, 0.8801, 0.0375], ["Si", 0.8749, 0.6324, 0.038], ["Si", 0.9758, 0.279, 0.0023], ["Si", 0.2982, 0.98, 0.9884], ["Si", 0.9844, 0.7899, 0.0051], ["Si", 0.2728, 0.4961, 0.0016], ["Si", 0.4744, 0.2815, 0.9962], ["Si", 0.7745, 0.9896, 0.0044], ["Si", 0.4751, 0.7641, 0.0013], ["Si", 0.7719, 0.4861, 0.9988], ["O", 0.9307, 0.5048, 0.429], ["O", 0.2325, 0.5722, 0.9634], ["Nb", 0.5933, 0.642, 0.844], ["Si", 0.0371, 0.4627, 0.8643], ["O", 0.7526, 0.2559, 0.8996], ["O", 0.4809, 0.4979, 0.5253], ["O", 0.4614, 0.9596, 0.4285], ["O", 0.9205, 0.5352, 0.5104], ["Si", 0.8868, 0.9059, 0.4473], ["O", 0.0326, 0.2127, 0.9645], ["O", 0.8627, 0.8992, 0.6942], ["O", 0.8734, 0.3797, 0.9877], ["O", 0.8889, 0.1796, 0.843], ["O", 0.1061, 0.3372, 0.8491], ["O", 0.7329, 0.6607, 0.4203], ["O", 0.5004, 0.5021, 0.4319], ["O", 0.4769, 0.7787, 0.8562], ["O", 0.9525, 0.2235, 0.4962], ["O", 0.3928, 0.0672, 0.7369], ["O", 0.1331, 0.2968, 0.6326], ["Nb", 0.7207, 0.0992, 0.9144], ["O", 0.2547, 0.2107, 0.9309], ["Nb", 0.0246, 0.9049, 0.6783], ["O", 0.0381, 0.5703, 0.8328], ["Nb", 0.4113, 0.1417, 0.9166], ["O", 0.2569, 0.5967, 0.7148], ["O", 0.5694, 0.0593, 0.8955], ["O", 0.8984, 0.7706, 0.4684], ["O", 0.8273, 0.9755, 0.8976], ["O", 0.0989, 0.0622, 0.6791], ["O", 0.1624, 0.9491, 0.7514], ["O", 0.1102, 0.5087, 0.9017], ["O", 0.7787, 0.7381, 0.6332], ["Si", 0.082, 0.6104, 0.7909], ["O", 0.2601, 0.2646, 0.7028], ["O", 0.3193, 0.9997, 0.8883], ["O", 0.8779, 0.8882, 0.9909], ["O", 0.3387, 0.9155, 0.5022], ["O", 0.5429, 0.2619, 0.6946], ["O", 0.635, 0.0538, 0.7904], ["O", 0.038, 0.7476, 0.7812], ["O", 0.2606, 0.805, 0.4256], ["O", 0.9922, 0.8598, 0.6276], ["O", 0.5539, 0.7577, 0.4719], ["Nb", 0.6883, 0.8299, 0.6786], ["Nb", 0.7735, 0.3432, 0.8452], ["O", 0.8599, 0.3453, 0.5751], ["O", 0.2224, 0.8524, 0.8169], ["Nb", 0.7216, 0.2612, 0.6756], ["O", 0.7123, 0.5432, 0.9598], ["O", 0.3729, 0.3908, 0.9902], ["Nb", 0.043, 0.9156, 0.7951], ["O", 0.6055, 0.9404, 0.6561], ["O", 0.6018, 0.6769, 0.674], ["Nb", 0.4968, 0.1509, 0.8202], ["Si", 0.172, 0.4156, 0.6076], ["O", 0.4961, 0.6109, 0.7993], ["Nb", 0.9298, 0.3791, 0.7475], ["O", 0.9787, 0.6275, 0.65], ["O", 0.5508, 0.2977, 0.5783], ["Nb", 0.4568, 0.4326, 0.5724], ["O", 0.8987, 0.4279, 0.8752], ["Nb", 0.6607, 0.5765, 0.6311], ["O", 0.0508, 0.7324, 0.9676], ["O", 0.9597, 0.8858, 0.8414], ["O", 0.0689, 0.4665, 0.5793], ["O", 0.6943, 0.5581, 0.487], ["Nb", 0.8534, 0.8093, 0.8804], ["Nb", 0.3887, 0.8371, 0.4631], ["O", 0.746, 0.5516, 0.5847], ["Nb", 0.7376, 0.0078, 0.7521], ["O", 0.015, 0.9731, 0.4345], ["O", 0.0227, 0.2409, 0.7375], ["Nb", 0.8068, 0.1746, 0.4875], ["O", 0.353, 0.6556, 0.4792], ["O", 0.9082, 0.2361, 0.6689], ["Si", 0.9243, 0.7271, 0.62], ["Nb", 0.8346, 0.6071, 0.4628], ["O", 0.4035, 0.0281, 0.9576], ["Nb", 0.3276, 0.9382, 0.7649], ["O", 0.0645, 0.1005, 0.9007], ["O", 0.5762, 0.5963, 0.8971], ["O", 0.9009, 0.9825, 0.7709], ["O", 0.7928, 0.3791, 0.7186], ["O", 0.1166, 0.0734, 0.8155], ["O", 0.417, 0.4392, 0.7421], ["Nb", 0.3677, 0.5968, 0.7586], ["O", 0.7749, 0.2464, 0.4367], ["O", 0.8241, 0.8769, 0.4059], ["Si", 0.6429, 0.65, 0.9353], ["O", 0.5086, 0.2426, 0.9517], ["O", 0.0145, 0.5315, 0.7585], ["Nb", 0.1219, 0.5797, 0.6811], ["O", 0.3465, 0.8371, 0.9909], ["O", 0.385, 0.7817, 0.7515], ["O", 0.984, 0.7215, 0.8979], ["O", 0.4282, 0.2452, 0.7836], ["O", 0.742, 0.751, 0.9209], ["O", 0.0508, 0.4305, 0.6951], ["O", 0.3459, 0.3429, 0.4028], ["Nb", 0.7289, 0.2376, 0.568], ["O", 0.6963, 0.2848, 0.5165], ["O", 0.4111, 0.2062, 0.8637], ["O", 0.1541, 0.1443, 0.4032], ["O", 0.6781, 0.4851, 0.8387], ["O", 0.6963, 0.4339, 0.6547], ["O", 0.8089, 0.0015, 0.4722], ["O", 0.7231, 0.0681, 0.9675], ["Nb", 0.4069, 0.2607, 0.7267], ["O", 0.618, 0.1162, 0.3995], ["Nb", 0.0726, 0.2384, 0.6808], ["O", 0.1164, 0.6277, 0.401], ["O", 0.787, 0.0983, 0.5485], ["O", 0.5385, 0.7097, 0.9627], ["Nb", 0.5097, 0.5933, 0.4775], ["O", 0.2319, 0.5885, 0.7913], ["Si", 0.1311, 0.1329, 0.9409], ["O", 0.7065, 0.2011, 0.6277], ["O", 0.7376, 0.7381, 0.8428], ["O", 0.2936, 0.3868, 0.5823], ["O", 0.8598, 0.361, 0.7969], ["Nb", 0.9102, 0.5129, 0.5613], ["O", 0.1699, 0.0104, 0.9644], ["O", 0.6615, 0.8665, 0.7332], ["Nb", 0.3277, 0.8627, 0.8593], ["O", 0.2092, 0.5253, 0.6383], ["O", 0.1088, 0.7691, 0.6937], ["O", 0.9428, 0.6821, 0.5773], ["Nb", 0.0489, 0.1726, 0.8518], ["O", 0.5019, 0.5503, 0.6095], ["O", 0.4063, 0.9913, 0.8142], ["O", 0.6398, 0.2398, 0.8338], ["O", 0.7361, 0.129, 0.7156], ["Nb", 0.1374, 0.6608, 0.9264], ["O", 0.2461, 0.7544, 0.8974]]}, "structure_after_r2scan": {"lattice_angstrom": [[10.88, 0.0, 0.0], [0.0, 10.88, 0.0], [0.0, 0.0, 35.046]], "sites_fractional": [["Si", 0.0541, 0.0367, 0.3918], ["Si", 0.2493, 0.2469, 0.3801], ["Si", 0.0098, 0.5299, 0.3881], ["Si", 0.2212, 0.7304, 0.3875], ["Si", 0.5156, 0.0129, 0.3877], ["Si", 0.7284, 0.216, 0.3919], ["Si", 0.4541, 0.4487, 0.3898], ["Si", 0.761, 0.7583, 0.3848], ["Si", 0.1131, 0.3785, 0.3497], ["Si", 0.3798, 0.1194, 0.3464], ["Si", 0.1289, 0.881, 0.3494], ["Si", 0.3682, 0.6143, 0.3525], ["Si", 0.6228, 0.3672, 0.3536], ["Si", 0.883, 0.1206, 0.3542], ["Si", 0.6169, 0.8678, 0.3492], ["Si", 0.8772, 0.6303, 0.3457], ["Si", 0.9939, 0.2481, 0.3114], ["Si", 0.252, 0.9982, 0.3091], ["Si", 0.0037, 0.7566, 0.3095], ["Si", 0.2449, 0.4981, 0.3108], ["Si", 0.5036, 0.2504, 0.3101], ["Si", 0.7525, 0.9971, 0.3127], ["Si", 0.4929, 0.7418, 0.3116], ["Si", 0.7455, 0.4969, 0.312], ["Si", 0.125, 0.125, 0.2716], ["Si", 0.375, 0.375, 0.2716], ["Si", 0.125, 0.625, 0.2716], ["Si", 0.375, 0.875, 0.2716], ["Si", 0.625, 0.125, 0.2716], ["Si", 0.875, 0.375, 0.2716], ["Si", 0.625, 0.625, 0.2716], ["Si", 0.875, 0.875, 0.2716], ["Si", 0.0, 0.0, 0.2328], ["Si", 0.25, 0.25, 0.2328], ["Si", 0.0, 0.5, 0.2328], ["Si", 0.25, 0.75, 0.2328], ["Si", 0.5, 0.0, 0.2328], ["Si", 0.75, 0.25, 0.2328], ["Si", 0.5, 0.5, 0.2328], ["Si", 0.75, 0.75, 0.2328], ["Si", 0.125, 0.375, 0.194], ["Si", 0.375, 0.125, 0.194], ["Si", 0.125, 0.875, 0.194], ["Si", 0.375, 0.625, 0.194], ["Si", 0.625, 0.375, 0.194], ["Si", 0.875, 0.125, 0.194], ["Si", 0.625, 0.875, 0.194], ["Si", 0.875, 0.625, 0.194], ["Si", 0.0, 0.25, 0.1552], ["Si", 0.25, 0.0, 0.1552], ["Si", 0.0, 0.75, 0.1552], ["Si", 0.25, 0.5, 0.1552], ["Si", 0.5, 0.25, 0.1552], ["Si", 0.75, 0.0, 0.1552], ["Si", 0.5, 0.75, 0.1552], ["Si", 0.75, 0.5, 0.1552], ["Si", 0.125, 0.125, 0.1164], ["Si", 0.375, 0.375, 0.1164], ["Si", 0.125, 0.625, 0.1164], ["Si", 0.375, 0.875, 0.1164], ["Si", 0.625, 0.125, 0.1164], ["Si", 0.875, 0.375, 0.1164], ["Si", 0.625, 0.625, 0.1164], ["Si", 0.875, 0.875, 0.1164], ["Si", 0.0054, 0.0001, 0.0785], ["Si", 0.2489, 0.2492, 0.0759], ["Si", 0.9991, 0.5045, 0.0771], ["Si", 0.2487, 0.7495, 0.0784], ["Si", 0.4988, 0.0048, 0.0764], ["Si", 0.7481, 0.2499, 0.0775], ["Si", 0.5058, 0.4955, 0.078], ["Si", 0.7463, 0.7504, 0.0765], ["Si", 0.1263, 0.3833, 0.0377], ["Si", 0.3743, 0.1262, 0.035], ["Si", 0.1365, 0.884, 0.0395], ["Si", 0.3809, 0.6243, 0.0422], ["Si", 0.6275, 0.3736, 0.0362], ["Si", 0.8832, 0.1306, 0.041], ["Si", 0.6218, 0.8788, 0.0369], ["Si", 0.8757, 0.6296, 0.037], ["Si", 0.9793, 0.2789, 0.0013], ["Si", 0.2834, 0.974, 0.9938], ["Si", 0.9856, 0.7845, 0.0038], ["Si", 0.2767, 0.4914, 0.0018], ["Si", 0.4765, 0.2787, 0.9969], ["Si", 0.7798, 0.9859, 0.0045], ["Si", 0.4757, 0.7626, 0.0011], ["Si", 0.7724, 0.4813, 0.9993], ["O", 0.9351, 0.5034, 0.4284], ["O", 0.2353, 0.5683, 0.9631], ["Nb", 0.6003, 0.6284, 0.8449], ["Si", 0.0512, 0.4451, 0.8634], ["O", 0.755, 0.2427, 0.8954], ["O", 0.4865, 0.4958, 0.5242], ["O", 0.4608, 0.9585, 0.4268], ["O", 0.9339, 0.5408, 0.5109], ["Si", 0.8929, 0.9062, 0.4456], ["O", 0.0378, 0.2206, 0.9621], ["O", 0.8866, 0.8793, 0.6986], ["O", 0.8753, 0.3779, 0.9863], ["O", 0.9002, 0.1665, 0.8396], ["O", 0.1215, 0.3193, 0.8486], ["O", 0.7397, 0.6616, 0.4201], ["O", 0.5089, 0.4982, 0.4305], ["O", 0.483, 0.7692, 0.8556], ["O", 0.9687, 0.2232, 0.4892], ["O", 0.3946, 0.0468, 0.7348], ["O", 0.1433, 0.2784, 0.6306], ["Nb", 0.7282, 0.0873, 0.9139], ["O", 0.2567, 0.2028, 0.9264], ["Nb", 0.0533, 0.884, 0.6898], ["O", 0.0504, 0.5453, 0.8295], ["Nb", 0.4165, 0.1303, 0.9192], ["O", 0.2861, 0.574, 0.7126], ["O", 0.5752, 0.0466, 0.8972], ["O", 0.9058, 0.772, 0.467], ["O", 0.8296, 0.9618, 0.8957], ["O", 0.1179, 0.0441, 0.6781], ["O", 0.1599, 0.9237, 0.7461], ["O", 0.1227, 0.4989, 0.8998], ["O", 0.8104, 0.7239, 0.6364], ["Si", 0.0957, 0.5933, 0.7888], ["O", 0.2739, 0.2522, 0.7017], ["O", 0.3302, 0.9867, 0.8861], ["O", 0.8804, 0.8843, 0.9889], ["O", 0.3468, 0.9117, 0.5015], ["O", 0.5554, 0.2471, 0.6935], ["O", 0.6432, 0.0356, 0.7904], ["O", 0.0437, 0.7292, 0.7815], ["O", 0.2605, 0.8027, 0.4255], ["O", 0.0286, 0.8385, 0.6376], ["O", 0.5592, 0.7557, 0.4695], ["Nb", 0.7132, 0.8175, 0.6788], ["Nb", 0.7824, 0.3292, 0.8437], ["O", 0.8844, 0.344, 0.5739], ["O", 0.2294, 0.8395, 0.8138], ["Nb", 0.7327, 0.2463, 0.6746], ["O", 0.7095, 0.5342, 0.9599], ["O", 0.3751, 0.3872, 0.988], ["Nb", 0.0493, 0.8966, 0.7972], ["O", 0.645, 0.9326, 0.6538], ["O", 0.6191, 0.6705, 0.6716], ["Nb", 0.5018, 0.1371, 0.82], ["Si", 0.1903, 0.3991, 0.6076], ["O", 0.5085, 0.5979, 0.7998], ["Nb", 0.9455, 0.3607, 0.7463], ["O", 0.0019, 0.5984, 0.6504], ["O", 0.5728, 0.2935, 0.5746], ["Nb", 0.4734, 0.4244, 0.571], ["O", 0.913, 0.4079, 0.8736], ["Nb", 0.6834, 0.5675, 0.6305], ["O", 0.053, 0.7341, 0.9646], ["O", 0.969, 0.8688, 0.8425], ["O", 0.0957, 0.4578, 0.5776], ["O", 0.7027, 0.5597, 0.4867], ["Nb", 0.8538, 0.7922, 0.8814], ["Nb", 0.3928, 0.8343, 0.4617], ["O", 0.772, 0.549, 0.5847], ["Nb", 0.7479, 0.9944, 0.7526], ["O", 0.0211, 0.9727, 0.4329], ["O", 0.0303, 0.2184, 0.7365], ["Nb", 0.8206, 0.1769, 0.4846], ["O", 0.3597, 0.6508, 0.477], ["O", 0.9201, 0.2138, 0.6671], ["Si", 0.9571, 0.7138, 0.6245], ["Nb", 0.842, 0.6082, 0.4623], ["O", 0.3915, 0.0264, 0.9584], ["Nb", 0.3294, 0.9204, 0.7631], ["O", 0.0628, 0.0912, 0.9006], ["O", 0.5734, 0.5854, 0.8974], ["O", 0.9096, 0.9648, 0.7722], ["O", 0.8096, 0.3611, 0.7169], ["O", 0.1265, 0.0554, 0.8145], ["O", 0.4354, 0.421, 0.7433], ["Nb", 0.3844, 0.5801, 0.7574], ["O", 0.7779, 0.2477, 0.4345], ["O", 0.8299, 0.8767, 0.4043], ["Si", 0.6392, 0.6399, 0.936], ["O", 0.5125, 0.2361, 0.9521], ["O", 0.0399, 0.5146, 0.7539], ["Nb", 0.138, 0.5525, 0.6834], ["O", 0.3497, 0.8358, 0.9894], ["O", 0.3946, 0.7682, 0.75], ["O", 0.9804, 0.6963, 0.8962], ["O", 0.4278, 0.2237, 0.7823], ["O", 0.7401, 0.7389, 0.9201], ["O", 0.0627, 0.402, 0.6941], ["O", 0.3487, 0.3435, 0.4012], ["Nb", 0.7527, 0.2374, 0.5663], ["O", 0.722, 0.2922, 0.5157], ["O", 0.4228, 0.1926, 0.8625], ["O", 0.1574, 0.1449, 0.4016], ["O", 0.6899, 0.4753, 0.8404], ["O", 0.7142, 0.4235, 0.6537], ["O", 0.8135, 0.0029, 0.4698], ["O", 0.7312, 0.0657, 0.9668], ["Nb", 0.4186, 0.2449, 0.7258], ["O", 0.6192, 0.1153, 0.3985], ["Nb", 0.0829, 0.2161, 0.6784], ["O", 0.117, 0.6286, 0.3995], ["O", 0.8087, 0.1001, 0.5451], ["O", 0.5368, 0.706, 0.9621], ["Nb", 0.5166, 0.5911, 0.476], ["O", 0.2461, 0.5761, 0.789], ["Si", 0.1324, 0.1315, 0.9401], ["O", 0.7198, 0.1952, 0.6258], ["O", 0.7432, 0.7269, 0.8423], ["O", 0.3158, 0.3695, 0.5842], ["O", 0.8726, 0.3522, 0.7953], ["Nb", 0.9363, 0.5132, 0.5614], ["O", 0.1654, 0.012, 0.965], ["O", 0.6734, 0.8545, 0.7324], ["Nb", 0.3337, 0.8502, 0.858], ["O", 0.227, 0.5024, 0.6401], ["O", 0.1188, 0.7304, 0.6993], ["O", 0.9736, 0.6779, 0.5805], ["Nb", 0.0587, 0.1574, 0.851], ["O", 0.5263, 0.5413, 0.6071], ["O", 0.4108, 0.9769, 0.8115], ["O", 0.6486, 0.2327, 0.8274], ["O", 0.7475, 0.1129, 0.7152], ["Nb", 0.1407, 0.6514, 0.926], ["O", 0.2428, 0.7451, 0.8943]]}, "definitions": "The barrier for holes is the channel's valence edge less the insulator's, and that for electrons is the insulator's conduction edge less the channel's. By our own rule, the glass's valence edge passes over one filled level for every 20 anions, which in oxides usually puts it 0.2 to 0.7 eV under the highest, and with nitrogen can put it further. Its conduction edge passes over up to as many empty levels that are spread over fewer than ten atoms.", "notes_on_the_results": {"why_null": "Most of this design's stacks have no gap, so charge can cross their interfaces and pin the line-up. The mean barriers are left null, as are those of each stack with no gap."}, "run_times": ["r²SCAN and HSE06 on the channel's crystal in our DFT code (8 atoms): 26 s on 16 vCPUs (Intel Xeon).", "melt, quench and vibrations of the glass with PET-MAD, 6 runs (102 atoms): 1,927 to 2,257 s each on 4 vCPUs (AMD EPYC).", "r²SCAN relaxation of the glass in our DFT code, 6 runs (102 atoms): 293 to 1,144 s each on 16 vCPUs (AMD EPYC, Intel Xeon).", "levels of the glass in our DFT code, once with HSE06 and twice with dielectric-dependent PBE0, 6 runs (102 atoms): 356 to 1,213 s each on 16 vCPUs (AMD EPYC, Intel Xeon).", "melt and quench of the insulator on the channel with PET-MAD, 10 runs (223 atoms): 582 to 1,445 s each on 16 vCPUs (AMD EPYC, Intel Xeon).", "r²SCAN relaxation of the stack in our DFT code, 10 runs (223 atoms): 152 to 342 s each on 16 vCPUs (AMD EPYC, Intel Xeon)."]}